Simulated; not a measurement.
{"formula": "NaCHN4·H2O", "space_group": "Pmma", "property": "electric field gradients and quadrupole couplings", "method": {"name": "r²SCAN+rVV10", "program": "dft", "known_error": "In our tests on 74 crystals, 83 quadrupole couplings of various elements lay typically 10% from the measured ones, and within 25% four times in five, though small ones can be far off."}, "notes": ["The gradients are for atoms at rest. Vzz is the tensor's principal value of largest size. A coupling is the size of eQVzz/h, for the isotope's tabulated quadrupole moment Q (Stone, IAEA, INDC(NDS)-0833, 2021). A site's number counts its element's sites in the structure's order.", "Our tests had no ²H, and no ¹⁴N in a molecule. Where water or a CH₃, NH₃ or NH₄ group turns, a measured coupling is an average, and can be far smaller.", "The remaining notes are on the crystal's structure and ground state.", "The gap in r²SCAN+rVV10 is typically 20 to 30% too narrow, by our tests."], "caution": "Some of these results are doubtful; see the notes after them.", "values": {"sites": {"Na": {"Vzz_1e21_V_per_m2": -0.94, "asymmetry": 0.17, "Vzz_axis": "at 20° to its shortest bond (to O)", "isotope": "23Na", "quadrupole_coupling_size_MHz": 2.37, "highest_NQR_line_MHz": 1.19}, "C": {"Vzz_1e21_V_per_m2": -1.97, "asymmetry": 0.93}, "O": {"Vzz_1e21_V_per_m2": -12.8, "asymmetry": 0.86, "isotope": "17O", "quadrupole_coupling_size_MHz": 7.93, "highest_NQR_line_MHz": 2.14}, "N1": {"Vzz_1e21_V_per_m2": -8.01, "asymmetry": 0.52, "isotope": "14N", "quadrupole_coupling_size_MHz": 3.96, "highest_NQR_line_MHz": 3.48}, "N2": {"Vzz_1e21_V_per_m2": -8.35, "asymmetry": 0.55, "isotope": "14N", "quadrupole_coupling_size_MHz": 4.13, "highest_NQR_line_MHz": 3.66}, "H1": {"Vzz_1e21_V_per_m2": 2.82, "asymmetry": 0.07, "isotope": "2H", "quadrupole_coupling_size_MHz": 0.195, "highest_NQR_line_MHz": 0.15}, "H2": {"Vzz_1e21_V_per_m2": 3.34, "asymmetry": 0.14, "isotope": "2H", "quadrupole_coupling_size_MHz": 0.231, "highest_NQR_line_MHz": 0.182}}}, "structure": {"cell": {"a": 6.236, "b": 5.798, "c": 5.548}, "sites": [["Na", "2a", 0, 0, 0], ["C", "2f", 0.25, 0.5, 0.006], ["O", "2e", 0.25, 0, 0.6819], ["N", "4k", 0.25, 0.31, 0.1411], ["N", "4k", 0.25, 0.3877, 0.3692], ["H", "2f", 0.25, 0.5, 0.8111], ["H", "4k", 0.25, 0.1356, 0.5757]], "relaxed_in": "r²SCAN+rVV10", "starting_structure": "a measured one from the Crystallography Open Database"}, "ground_state": {"method": "r²SCAN+rVV10", "program": "dft", "energy_above_hull_meV_per_atom": 197, "magnetic_order": "none"}, "notes_on_the_results": {"notes": ["Where the asymmetry is near 1, Vzz's sign and axis say little.", "The remaining notes are on the crystal's structure and ground state.", "Its volume ends 6% smaller than in the measured structure from which it began. The calculation leaves out thermal and zero-point expansion."]}, "run_times": {"this_property": ["r²SCAN+rVV10 single point with electric field gradients (20 atoms, 200 k-points): 6 s on 16 vCPUs (AMD EPYC)."]}}